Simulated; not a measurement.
{"material": "amorphous Ta₀.₉Ga₀.₁O₂.₄ on monolayer WSe₂", "family": "amorphous insulators on monolayer channels", "design": {"channel": "WSe2", "host": "Ta", "guest": "Ga", "share": 0.1, "nitrogen": 0}, "what": "one periodic stack of amorphous Ta₀.₉Ga₀.₁O₂.₄ and monolayer WSe₂, with two interfaces", "formula": "Ga3Ta31W12H8O86Se24", "method": "A stack is periodic, with one perfect trigonal prismatic sheet of 12 formula units between the two faces of a film of the insulator. The film was melted and quenched alone by the learned potential PET-MAD, with every mass set to 25 u, and four hydrogens on each face, which extra anions balance (two H₂O in an oxide). Restraints kept it within 21 Å, the anions apart, and each hydrogen on an anion near its face. That potential, with D3's dispersion, laid the sheet on the film and set the stack's height. Then r²SCAN+rVV10 relaxed its atoms for up to about eight steps at Γ, and r²SCAN at one other k-point lined up the sheet and the film's middle by the potentials at their atoms. The insulator's edges are medians over 6 cells of the glass alone, which PET-MAD quenched and r²SCAN relaxed. They are from PBE0 with 1/ε∞ of exact exchange, in one snapshot of PET-MAD's zero-point and 300 K vibrations. The sheet is cut from the 2H crystal, as r²SCAN+rVV10 relaxes that. Its edges are the free sheet's in HSE06, each moved as spin–orbit coupling moves r²SCAN's. The code is our DFT code, but for the crystal, the spin–orbit shifts and the glass's ε∞, which are VASP's.", "check_against_measurements": {"summary": "This method failed its check, against 20 barriers for holes by photoemission on MoS₂ and WS₂ of one or more layers. A change of insulator was 1.31 eV off (root mean square), where 0.5 was allowed and predicting no change gives 1.28. The values were 1.0 eV off, and the worst, one each of TiO₂ and ZnO, 2.5 eV. Three changes of channel on silica were 0.95 eV off, against 0.57. Six conduction edges by internal photoemission were from 0.4 eV too low to 1.4 eV too high. These figures are from before hydrogen was tethered to the anions in the melt. The channel's gap, which the barrier for electrons subtracts, is unchecked, as are the density, the permittivity and the bonds.", "properties": {}}, "caveats": ["The barriers rest on the dipoles of the film's faces, which the potential and the assumed amount of hydrogen set, and the standard errors leave that out. The potential feels no long-range field, and nothing keeps a film unpolarised. So a stack's barriers are for the film's middle, between faces whose own can differ by 2 eV. An insulator that is grown on a sheet may meet it quite differently, and its screening of the sheet's gap isn't included.", "A stack has a gap if r²SCAN gives it over 0.3 eV at its one k-point. The others are averaged in, and the mean is unsound if they are the majority.", "By our own rule, a cell is partly crystallised if its cations' strongest Bragg peak is over half a perfect crystal's. Glassy ones have 0.15 to 0.4 of it, and some lie between.", "The hybrid's gaps of these glasses can miss those of real films by about 2 eV either way. Silica's is 9.9 eV against a measured 8.9 (Afanas'ev and Stesmans, 2000).", "The quick quench leaves defects in some films, such as molecules of water, or silicon with under four anions."], "this_stack": {"electron_barrier_ev": 0.04, "hole_barrier_ev": 3.853, "r2scan_gap_at_one_k_point_ev": 1.573}, "mean_of_all_stacks": {"electron_barrier_ev": 0.244, "hole_barrier_ev": 3.649, "percent_with_a_gap": 100.0}, "partly_crystallised": false, "strongest_bragg_peak_of_the_cations": 0.236, "closest_pair_across_without_hydrogen": {"atoms": "Se–O", "angstrom": 2.9}, "hydrogens_on_no_anion": 0, "oxygens_with_two_or_more_hydrogens": 2, "quench_ps": 14.4, "structure_from_learned_potential": {"lattice_angstrom": [[11.424, 0.0, 0.0], [-5.712, 9.894, 0.0], [0.0, 0.0, 25.821]], "sites_fractional": [["W", 0.1835, 0.6691, 0.0617], ["Se", 0.8507, 0.3349, 0.998], ["Se", 0.8499, 0.3362, 0.1266], ["W", 0.3497, 0.0021, 0.0627], ["Se", 0.0159, 0.6685, 0.9971], ["Se", 0.0139, 0.6689, 0.1241], ["W", 0.1834, 0.1688, 0.063], ["Se", 0.849, 0.8356, 0.9974], ["Se", 0.85, 0.836, 0.1264], ["W", 0.35, 0.5029, 0.0628], ["Se", 0.0178, 0.1698, 0.9984], ["Se", 0.0159, 0.1687, 0.1269], ["W", 0.5172, 0.8365, 0.0623], ["Se", 0.1836, 0.5018, 0.9979], ["Se", 0.1832, 0.5037, 0.1267], ["W", 0.5175, 0.3355, 0.0632], ["Se", 0.1844, 0.0036, 0.9981], ["Se", 0.182, 0.0011, 0.1269], ["W", 0.6832, 0.6694, 0.0623], ["Se", 0.3521, 0.3359, 0.9997], ["Se", 0.3502, 0.3362, 0.1274], ["W", 0.8496, 0.0022, 0.0621], ["Se", 0.516, 0.6693, 0.9985], ["Se", 0.5168, 0.6699, 0.127], ["W", 0.6837, 0.1688, 0.0622], ["Se", 0.3504, 0.8366, 0.9979], ["Se", 0.3495, 0.8349, 0.1264], ["W", 0.8482, 0.5005, 0.0613], ["Se", 0.5165, 0.1692, 0.9986], ["Se", 0.5172, 0.1683, 0.1271], ["W", 0.0161, 0.8371, 0.0615], ["Se", 0.6816, 0.5013, 0.998], ["Se", 0.6843, 0.5032, 0.1268], ["W", 0.0171, 0.336, 0.0626], ["Se", 0.6835, 0.0028, 0.9974], ["Se", 0.6836, 0.0024, 0.1268], ["O", 0.9118, 0.999, 0.7752], ["Ta", 0.8891, 0.0712, 0.7088], ["O", 0.3025, 0.6619, 0.3058], ["O", 0.9988, 0.1433, 0.3884], ["Ta", 0.3733, 0.5822, 0.7254], ["Ta", 0.1836, 0.5948, 0.6089], ["O", 0.4284, 0.0181, 0.8166], ["Ta", 0.6639, 0.7396, 0.6392], ["Ta", 0.9913, 0.4908, 0.3933], ["O", 0.2953, 0.1122, 0.5047], ["O", 0.0071, 0.5855, 0.6476], ["O", 0.1153, 0.9704, 0.5794], ["O", 0.016, 0.0428, 0.4818], ["O", 0.4287, 0.5141, 0.5048], ["O", 0.9538, 0.7881, 0.4688], ["O", 0.6443, 0.8185, 0.5803], ["O", 0.7312, 0.084, 0.563], ["Ta", 0.2317, 0.9572, 0.6277], ["O", 0.6873, 0.3234, 0.9101], ["O", 0.0388, 0.3692, 0.4177], ["O", 0.5487, 0.5522, 0.6197], ["O", 0.7884, 0.9044, 0.6769], ["O", 0.9832, 0.5586, 0.4636], ["O", 0.2596, 0.8758, 0.318], ["Ta", 0.0576, 0.7119, 0.5027], ["O", 0.1007, 0.8515, 0.6854], ["O", 0.2456, 0.7881, 0.6375], ["O", 0.2985, 0.6338, 0.782], ["O", 0.7822, 0.413, 0.5645], ["Ta", 0.3888, 0.8053, 0.8149], ["Ta", 0.8611, 0.7565, 0.3166], ["O", 0.2207, 0.0786, 0.8668], ["O", 0.7982, 0.6271, 0.3683], ["O", 0.518, 0.5391, 0.8919], ["O", 0.2534, 0.8164, 0.8652], ["Ta", 0.822, 0.0405, 0.8293], ["Ta", 0.8852, 0.6322, 0.8075], ["O", 0.2637, 0.3549, 0.8948], ["O", 0.5118, 0.3606, 0.5553], ["Ta", 0.4083, 0.4564, 0.5723], ["O", 0.5955, 0.163, 0.7164], ["O", 0.755, 0.6774, 0.8359], ["Ta", 0.6611, 0.9331, 0.5199], ["Ta", 0.0696, 0.056, 0.3496], ["O", 0.1623, 0.6833, 0.2256], ["O", 0.8091, 0.3874, 0.3866], ["O", 0.1474, 0.9737, 0.387], ["O", 0.7398, 0.5247, 0.7584], ["Ga", 0.6949, 0.4565, 0.3901], ["O", 0.2627, 0.28, 0.5815], ["O", 0.5073, 0.6043, 0.7799], ["O", 0.8013, 0.0353, 0.4641], ["O", 0.2336, 0.0682, 0.7623], ["O", 0.4106, 0.0785, 0.3927], ["O", 0.8661, 0.1817, 0.6577], ["O", 0.518, 0.709, 0.6849], ["O", 0.701, 0.793, 0.4852], ["O", 0.4062, 0.1201, 0.2884], ["O", 0.2362, 0.1988, 0.324], ["O", 0.2272, 0.6025, 0.6885], ["O", 0.408, 0.8381, 0.3962], ["O", 0.7205, 0.4159, 0.6643], ["O", 0.985, 0.7125, 0.2892], ["O", 0.4641, 0.7458, 0.8644], ["O", 0.9208, 0.2776, 0.5103], ["Ta", 0.144, 0.6863, 0.2979], ["O", 0.3076, 0.4093, 0.7001], ["O", 0.9459, 0.6755, 0.5592], ["O", 0.3248, 0.562, 0.5952], ["O", 0.9806, 0.9506, 0.2923], ["O", 0.6503, 0.2866, 0.7997], ["O", 0.7925, 0.1213, 0.7604], ["O", 0.4588, 0.3195, 0.7312], ["O", 0.8002, 0.6869, 0.6378], ["O", 0.2952, 0.1216, 0.6641], ["Ta", 0.4093, 0.6878, 0.3642], ["O", 0.4963, 0.9071, 0.5042], ["O", 0.7179, 0.6997, 0.2706], ["Ta", 0.6327, 0.3504, 0.7311], ["Ta", 0.5932, 0.6777, 0.8435], ["Ta", 0.8662, 0.8815, 0.4518], ["O", 0.2361, 0.867, 0.4715], ["Ta", 0.1378, 0.7183, 0.709], ["Ga", 0.3248, 0.4162, 0.4506], ["Ta", 0.6088, 0.108, 0.7846], ["O", 0.7068, 0.1086, 0.8488], ["O", 0.0318, 0.5028, 0.3207], ["Ta", 0.3931, 0.2201, 0.3623], ["Ta", 0.2712, 0.889, 0.3943], ["O", 0.322, 0.5347, 0.4056], ["O", 0.1732, 0.6698, 0.5452], ["O", 0.9983, 0.611, 0.7526], ["O", 0.2549, 0.8311, 0.763], ["O", 0.3658, 0.3002, 0.4185], ["O", 0.1227, 0.6954, 0.3836], ["O", 0.8939, 0.5348, 0.8577], ["Ta", 0.9843, 0.2089, 0.4593], ["Ta", 0.2218, 0.9542, 0.8152], ["O", 0.6612, 0.4491, 0.4591], ["Ta", 0.9128, 0.2249, 0.5856], ["Ta", 0.8439, 0.5517, 0.6187], ["Ta", 0.2624, 0.2194, 0.7185], ["Ta", 0.1708, 0.2131, 0.8546], ["Ga", 0.3979, 0.0092, 0.5112], ["O", 0.7237, 0.8737, 0.8596], ["O", 0.3705, 0.001, 0.5811], ["Ta", 0.1634, 0.1278, 0.5359], ["O", 0.0765, 0.1507, 0.6966], ["O", 0.9998, 0.1333, 0.5743], ["O", 0.1681, 0.2859, 0.4856], ["O", 0.8728, 0.878, 0.3788], ["O", 0.0411, 0.8227, 0.8156], ["Ta", 0.6347, 0.3436, 0.5168], ["O", 0.5706, 0.7174, 0.3444], ["O", 0.5606, 0.1672, 0.497], ["O", 0.9829, 0.1494, 0.8675], ["O", 0.5585, 0.3619, 0.3443], ["O", 0.5456, 0.9023, 0.7758], ["O", 0.2172, 0.2758, 0.788], ["O", 0.0481, 0.4116, 0.5983], ["H", 0.1009, 0.6872, 0.2007], ["H", 0.3512, 0.0193, 0.293], ["H", 0.3716, 0.1419, 0.2581], ["H", 0.6392, 0.6944, 0.2895], ["H", 0.4197, 0.4719, 0.8956], ["H", 0.6774, 0.2466, 0.8908], ["H", 0.7578, 0.4004, 0.8909], ["H", 0.2756, 0.8307, 0.9017]]}, "structure_after_r2scan": {"lattice_angstrom": [[11.424, 0.0, 0.0], [-5.712, 9.894, 0.0], [0.0, 0.0, 25.821]], "sites_fractional": [["W", 0.1964, 0.6626, 0.061], ["Se", 0.8627, 0.3282, 0.9962], ["Se", 0.8623, 0.3302, 0.126], ["W", 0.3612, 0.9959, 0.0622], ["Se", 0.0282, 0.6631, 0.9963], ["Se", 0.0254, 0.662, 0.1225], ["W", 0.1967, 0.1631, 0.0623], ["Se", 0.861, 0.8299, 0.9961], ["Se", 0.8624, 0.8305, 0.1263], ["W", 0.3619, 0.4965, 0.0621], ["Se", 0.0305, 0.1635, 0.9975], ["Se", 0.0287, 0.1633, 0.1263], ["W", 0.5294, 0.8312, 0.0619], ["Se", 0.1965, 0.4963, 0.9965], ["Se", 0.1954, 0.4971, 0.1266], ["W", 0.5301, 0.3302, 0.0622], ["Se", 0.1967, 0.9978, 0.9969], ["Se", 0.1944, 0.9954, 0.1269], ["W", 0.6963, 0.6633, 0.0618], ["Se", 0.3643, 0.3298, 0.9983], ["Se", 0.363, 0.3301, 0.1271], ["W", 0.8617, 0.9961, 0.0615], ["Se", 0.5289, 0.6644, 0.998], ["Se", 0.5296, 0.664, 0.1266], ["W", 0.6962, 0.163, 0.0615], ["Se", 0.3626, 0.8308, 0.9969], ["Se", 0.3616, 0.8289, 0.1264], ["W", 0.8589, 0.4933, 0.0602], ["Se", 0.5276, 0.162, 0.9977], ["Se", 0.5293, 0.1625, 0.1267], ["W", 0.0283, 0.8322, 0.0607], ["Se", 0.6935, 0.4962, 0.9964], ["Se", 0.6966, 0.4968, 0.1265], ["W", 0.0297, 0.3309, 0.0616], ["Se", 0.6956, 0.9966, 0.9966], ["Se", 0.6962, 0.9969, 0.1265], ["O", 0.915, 0.0053, 0.776], ["Ta", 0.8873, 0.0704, 0.7097], ["O", 0.3038, 0.6744, 0.3076], ["O", 0.9961, 0.1483, 0.3895], ["Ta", 0.3699, 0.5831, 0.7266], ["Ta", 0.183, 0.5976, 0.6089], ["O", 0.4236, 0.0165, 0.8178], ["Ta", 0.661, 0.7399, 0.6405], ["Ta", 0.9914, 0.4982, 0.3943], ["O", 0.2953, 0.1185, 0.5054], ["O", 0.0063, 0.5882, 0.6465], ["O", 0.1129, 0.9727, 0.5793], ["O", 0.0154, 0.0494, 0.483], ["O", 0.4296, 0.5162, 0.5047], ["O", 0.9558, 0.7976, 0.4704], ["O", 0.6432, 0.8196, 0.5815], ["O", 0.7281, 0.0848, 0.5641], ["Ta", 0.2284, 0.9593, 0.6283], ["O", 0.6814, 0.3177, 0.9086], ["O", 0.0361, 0.3742, 0.4193], ["O", 0.5443, 0.5522, 0.6206], ["O", 0.7872, 0.9031, 0.678], ["O", 0.9771, 0.5623, 0.465], ["O", 0.2569, 0.8818, 0.3195], ["Ta", 0.0546, 0.7163, 0.5036], ["O", 0.0968, 0.8509, 0.6848], ["O", 0.2457, 0.791, 0.638], ["O", 0.2911, 0.6319, 0.7823], ["O", 0.7818, 0.4144, 0.5642], ["Ta", 0.382, 0.8027, 0.8164], ["Ta", 0.8457, 0.7583, 0.3176], ["O", 0.2103, 0.0759, 0.8666], ["O", 0.7704, 0.6333, 0.3711], ["O", 0.5178, 0.5358, 0.8911], ["O", 0.2475, 0.8156, 0.8659], ["Ta", 0.8191, 0.0416, 0.8301], ["Ta", 0.8799, 0.6318, 0.8058], ["O", 0.2654, 0.3569, 0.8947], ["O", 0.5116, 0.3627, 0.5562], ["Ta", 0.4069, 0.4579, 0.5721], ["O", 0.5875, 0.1583, 0.7163], ["O", 0.7524, 0.6798, 0.8337], ["Ta", 0.6575, 0.9338, 0.5212], ["Ta", 0.0628, 0.0608, 0.3483], ["O", 0.1484, 0.6917, 0.2284], ["O", 0.8095, 0.4021, 0.3856], ["O", 0.1503, 0.9869, 0.3859], ["O", 0.7336, 0.5236, 0.7567], ["Ga", 0.6865, 0.4598, 0.39], ["O", 0.2609, 0.2829, 0.5824], ["O", 0.5007, 0.6017, 0.7805], ["O", 0.8001, 0.0375, 0.466], ["O", 0.2333, 0.0672, 0.7624], ["O", 0.4103, 0.0852, 0.3939], ["O", 0.864, 0.1831, 0.6587], ["O", 0.5144, 0.7099, 0.6854], ["O", 0.6984, 0.7947, 0.486], ["O", 0.4023, 0.1243, 0.2879], ["O", 0.2283, 0.2028, 0.3221], ["O", 0.2249, 0.6037, 0.6879], ["O", 0.4081, 0.8469, 0.3966], ["O", 0.722, 0.4128, 0.6644], ["O", 0.9772, 0.7165, 0.2995], ["O", 0.4583, 0.7409, 0.8643], ["O", 0.9172, 0.2804, 0.5114], ["Ta", 0.1407, 0.6919, 0.2992], ["O", 0.3023, 0.41, 0.7017], ["O", 0.942, 0.6779, 0.5597], ["O", 0.323, 0.5648, 0.5935], ["O", 0.9643, 0.9522, 0.2929], ["O", 0.65, 0.2868, 0.7982], ["O", 0.785, 0.1159, 0.7603], ["O", 0.4554, 0.32, 0.7302], ["O", 0.795, 0.6838, 0.6388], ["O", 0.2909, 0.1225, 0.6644], ["Ta", 0.4151, 0.6998, 0.3642], ["O", 0.4923, 0.9066, 0.5056], ["O", 0.7164, 0.6905, 0.2648], ["Ta", 0.6282, 0.3475, 0.7303], ["Ta", 0.5884, 0.6754, 0.844], ["Ta", 0.8636, 0.8868, 0.453], ["O", 0.2349, 0.8728, 0.4723], ["Ta", 0.1365, 0.7193, 0.7091], ["Ga", 0.3223, 0.4218, 0.4504], ["Ta", 0.6022, 0.105, 0.7848], ["O", 0.702, 0.1088, 0.8481], ["O", 0.0347, 0.508, 0.3222], ["Ta", 0.3826, 0.2193, 0.3615], ["Ta", 0.2713, 0.8969, 0.3949], ["O", 0.3276, 0.5459, 0.4059], ["O", 0.171, 0.6744, 0.5456], ["O", 0.9924, 0.6106, 0.7504], ["O", 0.2508, 0.8303, 0.7636], ["O", 0.3541, 0.3004, 0.4173], ["O", 0.1224, 0.7012, 0.3862], ["O", 0.8885, 0.5318, 0.8545], ["Ta", 0.9831, 0.2141, 0.4606], ["Ta", 0.2171, 0.9538, 0.8167], ["O", 0.6529, 0.4454, 0.4592], ["Ta", 0.9097, 0.2271, 0.5872], ["Ta", 0.8413, 0.5512, 0.619], ["Ta", 0.2581, 0.2192, 0.7207], ["Ta", 0.1644, 0.2138, 0.8567], ["Ga", 0.3952, 0.0109, 0.5119], ["O", 0.719, 0.8732, 0.8584], ["O", 0.3675, 0.0045, 0.5815], ["Ta", 0.1615, 0.131, 0.5366], ["O", 0.0744, 0.1517, 0.6961], ["O", 0.9974, 0.1365, 0.5755], ["O", 0.1667, 0.2918, 0.4868], ["O", 0.8736, 0.8843, 0.3804], ["O", 0.0371, 0.8214, 0.8146], ["Ta", 0.6322, 0.3432, 0.5172], ["O", 0.5784, 0.7373, 0.3434], ["O", 0.5592, 0.1663, 0.498], ["O", 0.9767, 0.1528, 0.869], ["O", 0.5491, 0.361, 0.345], ["O", 0.5363, 0.8986, 0.7758], ["O", 0.2118, 0.2708, 0.7889], ["O", 0.0471, 0.4137, 0.5989], ["H", 0.0994, 0.6795, 0.1959], ["H", 0.3479, 0.0236, 0.2911], ["H", 0.3776, 0.1494, 0.2558], ["H", 0.6302, 0.6828, 0.2741], ["H", 0.4186, 0.468, 0.8955], ["H", 0.6828, 0.2414, 0.8929], ["H", 0.7504, 0.3946, 0.889], ["H", 0.261, 0.821, 0.9031]]}, "definitions": "The barrier for holes is the channel's valence edge less the insulator's, and that for electrons is the insulator's conduction edge less the channel's. By our own rule, the glass's valence edge passes over one filled level for every 20 anions, which in oxides usually puts it 0.2 to 0.7 eV under the highest, and with nitrogen can put it further. Its conduction edge passes over up to as many empty levels that are spread over fewer than ten atoms.", "run_times": ["r²SCAN and HSE06 on the channel in our DFT code, 2 runs (3 to 12 atoms): 24 to 45 s each on 16 vCPUs (AMD EPYC, Intel Xeon).", "melt, quench and vibrations of the glass with PET-MAD, 6 runs (102 atoms): 1,835 to 2,426 s each on 4 vCPUs (AMD EPYC).", "r²SCAN relaxation of the glass in our DFT code, 6 runs (102 atoms): 229 to 603 s each on 16 vCPUs (AMD EPYC).", "levels of the glass in our DFT code, once with HSE06 and twice with dielectric-dependent PBE0, 6 runs (102 atoms): 253 to 460 s each on 16 vCPUs (AMD EPYC, Intel Xeon).", "melt and quench of the film with PET-MAD, 16 runs (128 atoms): 971 to 2,256 s each on 4 vCPUs (AMD EPYC, Intel Xeon).", "relaxation of the sheet on the film with PET-MAD and D3, 16 runs (164 atoms): 318 to 765 s each on 4 vCPUs (AMD EPYC, Intel Xeon).", "r²SCAN+rVV10 relaxation of the stack in our DFT code, 16 runs (164 atoms): 89 to 148 s each on 16 vCPUs (AMD EPYC)."]}